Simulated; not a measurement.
{"formula": "Ca3Ir(CN)3", "space_group": "P6_3/m", "property": "lattice thermal conductivity", "of": {"temperature_K": 600}, "method": {"name": "the phonons' Boltzmann equation with three-phonon, four-phonon and isotope scattering, and wave-like tunnelling between branches, on forces from r²SCAN", "program": "The DFT code, phono3py 4.13 and FourPhonon 1.3, with our own scripts for the force constants", "known_error": "In our tests near 300 K, some in PBEsol, crystals that were too anharmonic for this method or had imaginary modes came out at 0.3 to 4 times the measured value."}, "notes": ["The crystal is taken as perfectly ordered, and any mixing of its elements on one kind of site, as in a solid solution, would usually lower the conductivity, and greatly if their masses differ widely.", "Wavevectors q are in the reciprocal axes of the conventional cell.", "The values leave out spin–orbit coupling."], "caution": "Some of these results are doubtful; see the notes after them.", "values": {"conductivity_W_per_m_K": null}, "structure": {"cell": {"a": 8.564, "c": 5.067}, "sites": [["Ca", "6h", 0.3566, 0.0626, 0.25], ["Ir", "2c", "1/3", "2/3", 0.25], ["C", "6h", 0.1353, 0.7044, 0.25], ["N", "6h", 0.0185, 0.748, 0.25]], "relaxed_in": "r²SCAN", "starting_structure": "a guess, made by putting other elements into a known structure and scaling its cell"}, "ground_state": {"method": "r²SCAN", "program": "dft", "energy_above_hull_meV_per_atom": 13, "magnetic_order": "none"}, "notes_on_the_results": {"notes": ["The conductivity isn't settled, since the calculation gives its phonons a mean width of 9.5% of their frequencies, which is too wide for the method, whose limit is 8%. That width may be the method's error, since the crystal has stiff bonds, with phonons up to 1815 cm⁻¹, and where such bonds swing, as in a molecular ion, this method can overstate four-phonon scattering. Without four-phonon scattering, whose calculated rates are unsure once they are so high, the mean width would be 4.4%. The fitted force constants give no imaginary phonon.", "The solution itself came to 1.21 W/(m K), as a mean over directions. That and the figures below may be far off, and count as no values. In our tests, crystals that were too anharmonic mostly came out at 0.4 to 0.9 times their measured conductivities, but CuI at 4 times. The force constants were fitted to the forces in 70 randomly displaced supercells, with Born charges found by perturbation theory with r²SCAN.", "By direction, the solution came to 1.01 W/(m K) in the plane of a and b, and 1.61 along c.", "The heat capacity is 2.26 MJ/(m³ K). In displacements as large as classical thermal motion's, the cubic forces are 24% of the harmonic ones. The strongest bonds set that figure, which says little of a loosely held atom. Over all the modes, most of which carry little heat, the phonons' widths are on average 9.5% of their frequencies, and would be 4.4% without four-phonon scattering. Four-phonon collisions make 30% of the scattering of those that carry the heat.", "Half of the heat is carried by phonons below 45 cm⁻¹, and nine tenths below 166, in a spectrum that reaches 1815 and whose widest gap runs from 605 to 1703. Half is carried by free paths of over 9.2 nm, in modes that hold 0.68% of the heat capacity. Half is carried by phonons that are faster than 2.4 km/s, and half by those that live longer than 3.7 ps. These medians follow whichever modes still carry the heat, so more scattering can raise them.", "By frequency, in steps of 20 cm⁻¹ from zero, the shares of the heat are 10, 30, 28, 9, 2, 3, 4, 4, 2 and 3%, with 5% above 200. By branch, counted from the lowest at each wavevector, the first 6 carry 24, 32, 16, 2, 2 and 2%, and the other 54 together 23%.", "These are the 8 modes with the largest shares of the heat on this mesh of 275 wavevectors, each with its number of equivalent wavevectors, its frequency, speed and lifetime, and their joint share: branch 2 at q = (1/5, 0, 0), ×6, 22 cm⁻¹, 2.4 km/s, 23 ps, 9.2%; branch 3 at q = (1/5, 0, 0), ×6, 45 cm⁻¹, 4.3 km/s, 4.1 ps, 5.3%; branch 3 at q = (1/5, 0, 1/11), ×12, 50 cm⁻¹, 3.5 km/s, 3.8 ps, 5.2%; branch 2 at q = (1/5, 0, 1/11), ×12, 34 cm⁻¹, 3.2 km/s, 4.5 ps, 5.2%; branch 1 at q = (0, 0, 1/11), ×2, 14 cm⁻¹, 2.4 km/s, 49 ps, 4.1%; branch 2 at q = (0, 0, 1/11), ×2, 14 cm⁻¹, 2.4 km/s, 49 ps, 4.1%; branch 1 at q = (1/5, 0, 1/11), ×12, 23 cm⁻¹, 2.1 km/s, 6.8 ps, 3.2%; branch 3 at q = (0, 0, 1/11), ×2, 34 cm⁻¹, 5.4 km/s, 6.1 ps, 2.6%. The modes nearest Γ also stand for the longer waves that the mesh misses, so their shares, and those of the lowest frequencies, depend on the mesh. The four-phonon rates are sampled at random, so the lifetime and share of a mode that is scattered mostly that way can be far off.", "It would be 34% higher without four-phonon scattering, the same with one isotope of each element, and the same by relaxation times, which treat every collision as resisting the flow. Tunnelling between modes gives 32% of it, or 0.39 W/(m K), which is left out of the shares of the heat above. Our own correction for the longest sound waves, which phono3py's mesh samples poorly, gives 11% of the conductivity. In grains of 100 nm, whose walls scatter every phonon, it is 1.07 W/(m K), or 88% as much. That includes 0.39 W/(m K) of tunnelling, which was calculated again with the walls' scattering added to the modes' widths. Of the heat in those grains, tunnelling aside, half is carried below 49 cm⁻¹ and nine tenths below 180, and the lowest three branches carry 66%. With tunnelling, the conductivity within such a grain is 0.91 W/(m K) along a, 0.91 along b and 1.41 along c. Tunnelling isn't calculated again for the mean values without four-phonon scattering and with one isotope of each element, but is held at 0.39 W/(m K).", "By the fitted force constants, the lowest optical mode at Γ is 56 cm⁻¹, moving the atoms mostly perpendicular to c, with 66% of its kinetic energy on Ir, 16% on N and 10% on Ca; and the lowest mode of the waves that double the cell, at M, is 38 cm⁻¹, moving the atoms mostly perpendicular to c, with 48% of its kinetic energy on Ir and 37% on Ca. Under 40 cm⁻¹ the fit can be off by tens of cm⁻¹, and can hide a weak instability. A mode can be low because its atoms are heavy, so these shares needn't show which atom is held most loosely.", "At 600 K its phonons are strongly damped. Heat then also shifts their frequencies, which is left out, and can change the value by a third or more. The widths and the four-phonon share may be too high, and the conductivity too low, since the crystal has stiff bonds, with phonons up to 1815 cm⁻¹, and where such bonds swing, as in a molecular ion, this method can overstate four-phonon scattering.", "A separate calculation of its harmonic spectrum, by frozen waves, found no imaginary mode at its own wavevectors.", "The remaining notes are on the crystal's structure and ground state.", "At its size, the gap in r²SCAN is typically 20 to 40% too narrow, by our tests, and can be under half the real one."]}, "run_times": {"this_property": ["Drawing of randomly displaced supercells: 2 s on 4 vCPUs (AMD EPYC).", "r²SCAN single point, 74 runs: from 10 s (60 atoms, 2×2×2 k-mesh) to 32 s (100 atoms, 2×2×2 k-mesh) on 16 vCPUs (AMD EPYC), summing to 21 min.", "r²SCAN DFPT permittivity and Born charges with their ground state (20 atoms, 96 k-points, further k-points of its own for the field's response): 22 s on 16 vCPUs (AMD EPYC).", "phono3py and FourPhonon, phonon Boltzmann transport with three-phonon scattering and randomly sampled four-phonon processes, after a fit of force constants to given forces (20 atoms, 275 three-phonon q-points): 10 min on 16 vCPUs (AMD EPYC).", "Together these used 8.5 vCPU-hours."]}}